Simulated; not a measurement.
{"material": "amorphous Sb₂₈Ge₂₄Te₂₆S₂₂", "family": "selector and phase-change alloys", "design": {"base": "Sb", "second": "Te", "second_percent": 26, "third": "S", "third_percent": 22, "fourth": "Ge", "fourth_percent": 24}, "nominal_atomic_percent": {"Ge": 24.0, "S": 22.0, "Sb": 28.0, "Te": 26.0}, "method": "One cell of this glass, which learned potentials quenched from the melt and DFT then relaxed. One cell's values scatter about the glass's. The melts were cooled under a load, which was chosen to bring six trial glasses near their measured densities. So fast a quench leaves more disorder than a real glass has, and the composition may really crystallise or unmix. VASP then calculated the cells in r²SCAN+rVV10 at one k-point, without spin. A cell counts as relaxed if no force is over 0.15 eV/Å. A learned potential proposes how the ions follow a strain or a field, and directions in which it slides are pinned. That can leave one cell's modulus a fifth too high. The moduli are Voigt's averages, an upper bound. Neighbours are counted within 0.4 Å of the sum of their covalent radii but not across four-membered rings, and their means are over the atoms. The mean bond length averages each kind of bond's median. The formation energy is from the elements' crystals and molecules, whose runs had their own cutoff and k-meshes, with no correction. The electrons' responses are plain r²SCAN's. The spectrum is of independent electrons on a finer mesh, with the empty bands raised by HSE06's shift. Tauc's line is fitted where α is 100,000 to 400,000 per cm. The index is at 1550 nm, from that spectrum alone. The index leaves out the defects' absorption, below the Tauc gap or under 0.25 eV in r²SCAN. A nearly gapless cell's index can be a fifth from the others'.", "check_against_measurements": {"summary": "Against measurements on chalcogenide films and glasses, this method's mean error, and its root-mean-square error in a change, were: density 3% low and 4% (32 cases, and 1 with no value); Young's modulus 14% low and 20% (32 cases); index 7% high and 11% (18 cases); dielectric constant κ 4% high and 24% (8 cases, and 2 with no value); Tauc gap 22% low and 29% (27 cases). Over amorphous materials of all sorts, they were 1% high and 2% for 50 bond lengths, and 1% high and 13% for 53 coordination numbers. Between like materials the Tauc gap did no better than predicting no change. There were too few cases to judge dielectric constant κ. No formation energy or thermal conductivity was compared.", "properties": {"density": {"bar": "met", "least_change_taken_as_resolved": "10%"}, "Young's modulus": {"bar": "missed, with an error in a change of 20%, against a bar of 13% and 44% for predicting no change", "least_change_taken_as_resolved": "22%"}, "refractive index": {"bar": "missed, with an error in a change of 11%, against a bar of 3.5% and 22% for predicting no change", "least_change_taken_as_resolved": "13%"}, "mean bond length": {"bar": "missed, with an error in a change of 2.7% among films, against a bar of 2% and 22% for predicting no change", "least_change_taken_as_resolved": "4%"}, "mean coordination number": {"bar": "missed, with an error in a change of 13% (15% among films), against a bar of 10% and 69% for predicting no change", "least_change_taken_as_resolved": "17%"}}, "failed": {"Tauc gap, between like materials": "an error in a change of 29%, against a bar of 9% and 24% for predicting no change"}}, "atoms_in_the_cell": {"Ge": 24, "S": 22, "Sb": 28, "Te": 26}, "density_g_per_cm3": 5.107, "youngs_modulus_gpa": 24.961, "mean_coordination": 2.86, "mean_bond_length_angstrom": 2.665, "formation_energy_ev_per_atom": -0.044, "refractive_index": 4.594, "tauc_gap_ev": 0.477, "bulk_modulus_gpa": 18.983, "shear_modulus_gpa": 9.744, "hse06_gap_between_levels_at_gamma_ev": 0.729, "failures": ["It gave no response to a field. The electrons didn't reach self-consistency."], "structure_from_the_learned_potential": {"cubic_cell_side_angstrom": 14.307, "positions_angstrom": {"Ge": [[5.427, 6.656, 2.03], [14.123, 3.5, 13.174], [13.664, 3.165, 9.412], [8.548, 10.223, 1.418], [9.819, 6.887, 7.865], [2.044, 3.937, 5.295], [3.58, 3.472, 0.232], [3.002, 9.698, 1.295], [13.38, 5.509, 6.262], [1.114, 12.471, 2.313], [11.002, 6.961, 14.263], [5.292, 4.08, 10.991], [4.514, 12.375, 10.076], [5.326, 8.358, 3.861], [1.196, 0.549, 4.944], [11.672, 3.144, 14.011], [11.35, 7.662, 11.805], [1.548, 5.207, 11.96], [1.872, 7.721, 4.855], [13.028, 6.765, 10.208], [12.532, 14.235, 1.323], [3.661, 6.653, 12.51], [2.362, 2.087, 10.115], [5.253, 0.802, 12.603]], "S": [[3.558, 2.794, 12.143], [11.803, 9.89, 11.666], [4.955, 0.191, 9.162], [13.345, 12.84, 3.015], [5.233, 4.642, 2.983], [3.417, 4.129, 7.005], [4.158, 7.681, 5.626], [5.261, 1.738, 0.505], [1.952, 0.42, 7.15], [1.55, 4.328, 9.811], [12.615, 4.554, 11.061], [10.074, 4.67, 13.343], [2.013, 5.571, 3.779], [0.956, 10.197, 2.019], [2.896, 2.192, 4.173], [2.43, 12.924, 4.102], [4.272, 10.235, 3.099], [0.602, 7.265, 11.467], [14.184, 3.433, 5.755], [7.59, 11.522, 3.01], [10.337, 13.283, 1.758], [5.604, 5.514, 12.871]], "Sb": [[5.069, 2.653, 5.769], [11.91, 10.294, 4.621], [8.91, 0.698, 0.516], [10.054, 4.278, 10.851], [9.203, 2.401, 5.621], [10.461, 12.937, 10.111], [9.302, 4.895, 4.118], [4.392, 14.265, 6.742], [4.569, 8.917, 11.358], [12.948, 11.727, 9.198], [9.055, 7.002, 10.506], [5.825, 9.415, 7.736], [7.803, 0.628, 8.995], [0.249, 10.638, 5.838], [13.649, 4.636, 2.745], [13.697, 9.008, 8.188], [5.73, 11.939, 1.253], [7.435, 3.777, 2.196], [13.594, 13.223, 6.846], [7.71, 9.145, 4.874], [11.052, 9.154, 7.157], [2.163, 13.809, 0.211], [13.795, 10.06, 13.248], [9.186, 11.545, 7.833], [4.236, 0.038, 2.205], [7.577, 6.623, 0.426], [10.406, 11.482, 14.249], [2.161, 9.41, 9.748]], "Te": [[7.382, 13.094, 13.381], [3.52, 11.109, 7.793], [3.389, 11.192, 13.504], [11.235, 4.665, 7.547], [13.595, 6.147, 0.351], [13.249, 12.807, 13.365], [1.132, 6.736, 7.314], [3.04, 7.052, 0.835], [7.414, 3.204, 7.747], [12.591, 6.848, 4.2], [10.97, 12.761, 5.747], [7.366, 1.31, 3.724], [1.1, 11.913, 10.667], [10.776, 1.0, 8.677], [9.171, 7.976, 2.685], [7.275, 2.404, 11.735], [6.949, 10.909, 9.935], [7.687, 6.522, 6.28], [4.916, 7.145, 9.149], [0.013, 1.307, 11.298], [7.53, 13.541, 6.452], [12.063, 9.495, 1.091], [10.753, 1.021, 12.741], [6.777, 9.267, 14.014], [11.104, 3.057, 2.36], [1.135, 2.306, 1.003]]}}, "structure_relaxed_by_dft": {"cubic_cell_side_angstrom": 14.396, "positions_angstrom": {"Ge": [[5.426, 6.71, 2.049], [14.295, 3.511, 13.304], [13.854, 3.295, 9.496], [8.687, 10.306, 1.362], [10.037, 6.933, 8.043], [2.029, 4.005, 5.35], [3.626, 3.397, 0.314], [2.964, 9.758, 1.416], [13.465, 5.627, 6.366], [1.056, 12.475, 2.367], [11.002, 6.934, 14.313], [5.288, 4.107, 11.171], [4.786, 12.585, 10.091], [5.334, 8.328, 3.951], [1.063, 0.597, 4.919], [11.83, 3.017, 14.14], [11.414, 7.634, 11.867], [1.553, 5.296, 12.099], [1.887, 7.793, 4.945], [13.152, 6.88, 10.203], [12.647, 14.315, 1.207], [3.697, 6.743, 12.661], [2.384, 2.132, 10.244], [5.162, 0.741, 12.663]], "S": [[3.57, 2.767, 12.282], [11.693, 9.913, 11.731], [4.866, 0.408, 9.127], [13.348, 12.908, 2.938], [5.319, 4.654, 2.953], [3.438, 4.196, 7.04], [4.164, 7.65, 5.713], [5.231, 1.579, 0.521], [1.75, 0.583, 7.173], [1.64, 4.409, 9.925], [12.77, 4.656, 11.138], [10.222, 4.58, 13.458], [2.01, 5.624, 3.833], [0.926, 10.2, 2.248], [2.866, 2.258, 4.203], [2.332, 13.03, 4.159], [4.303, 10.224, 3.223], [0.64, 7.34, 11.516], [14.267, 3.55, 5.849], [7.587, 11.659, 2.817], [10.394, 13.46, 1.623], [5.604, 5.543, 13.085]], "Sb": [[4.998, 2.697, 5.756], [12.117, 10.038, 4.903], [8.903, 0.72, 0.314], [10.254, 4.186, 10.956], [9.15, 2.29, 5.589], [10.395, 12.814, 9.872], [9.426, 4.744, 4.004], [4.156, 0.054, 6.79], [4.696, 8.992, 11.45], [13.199, 12.618, 9.401], [9.117, 6.876, 10.6], [6.067, 9.211, 7.839], [7.761, 0.697, 8.929], [0.248, 10.726, 6.173], [13.79, 4.656, 2.758], [13.702, 9.819, 8.801], [5.696, 11.9, 1.208], [7.475, 3.728, 2.111], [13.367, 13.344, 6.605], [7.76, 9.099, 4.887], [11.141, 9.33, 7.555], [2.159, 13.713, 0.23], [13.763, 10.054, 13.172], [9.068, 11.468, 7.63], [4.226, 14.271, 2.243], [7.601, 6.656, 0.453], [10.505, 11.623, 14.228], [2.376, 9.824, 9.888]], "Te": [[7.324, 13.117, 13.431], [3.903, 11.171, 7.842], [3.052, 11.091, 13.529], [11.324, 4.654, 7.584], [13.62, 6.28, 0.421], [13.409, 12.849, 13.272], [0.994, 6.969, 7.456], [2.999, 7.111, 0.928], [7.395, 3.267, 7.73], [12.59, 6.789, 4.217], [10.844, 12.592, 5.434], [7.291, 1.31, 3.701], [2.121, 12.544, 10.82], [10.697, 0.894, 8.605], [9.212, 7.972, 2.657], [7.252, 2.347, 11.838], [7.519, 10.318, 9.959], [7.916, 6.645, 6.388], [4.686, 7.192, 9.246], [14.394, 1.423, 11.452], [7.439, 13.747, 6.39], [12.115, 9.642, 1.037], [10.793, 1.007, 12.668], [7.16, 9.272, 13.824], [11.253, 2.938, 2.489], [1.181, 2.229, 1.008]]}}, "run_times": ["melt and quench on a learned NEP in LAMMPS, and an anneal on PET-MAD-S 1.6, 6 runs (100 atoms): 959 to 1,276 s each on 4 vCPUs (AMD EPYC).", "r²SCAN+rVV10 relaxation in VASP, 6 runs (100 atoms): 801 to 1,742 s each on 16 vCPUs (AMD EPYC, Intel Xeon).", "r²SCAN response to a field in VASP, 3 runs (100 atoms): 1,562 to 3,584 s each on 16 vCPUs (AMD EPYC, Intel Xeon).", "r²SCAN+rVV10 force constants in VASP, 3 runs (100 atoms): 493 to 848 s each on 16 vCPUs (AMD EPYC, Intel Xeon).", "r²SCAN+rVV10 elastic constants in VASP, 6 runs (100 atoms): 999 to 1,289 s each on 16 vCPUs (AMD EPYC, Intel Xeon).", "HSE06 levels in VASP, 4 runs (100 atoms): 136 to 181 s each on 16 vCPUs (AMD EPYC, Intel Xeon).", "r²SCAN optical spectrum in VASP, 4 runs (100 atoms): 513 to 1,584 s each on 16 vCPUs (AMD EPYC).", "r²SCAN response to a field in VASP, with no result: 13,401 s on 16 vCPUs (AMD EPYC)."]}